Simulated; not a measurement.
{"film": "amorphous In–Ga–Zn oxide (In:Ga:Zn = 5:1:3)", "defect": "an oxygen vacancy", "method": "Plane-wave PAW DFT in VASP 6.6.1, with the potentials In_d, Ga_d_GW, Zn, O and H, at 450 eV, in a periodic amorphous cell of about 72 metal atoms, made self-consistent at the one k-point (¼, ¼, ¼). Each run begins with a rough one in PBEsol, which in a charged cell gives a BRMIX warning, as it starts from neutral atoms. Every run is a single point at a structure that r²SCAN relaxed in our DFT code, in a cell that a learned potential had quenched. A defect's structure is a minimum from a search about one site. It needn't be the lowest there, nor its charge the stable one. The cell has one defect for about 100 O, and a uniform background cancels any charge. Its O are matched to the perfect film's by the least movement, which also names any vacant site, and a distance from the defect is from the nearest of that site and its H. r²SCAN and LAK are meta-GGAs, and HSE06 is a screened hybrid. A quadrupole coupling, as NMR sees it, is C_Q = eQV_zz/h, where V_zz is the largest principal value in size of the electric field gradient at the nucleus, with the atoms at rest and no spin. η is that tensor's asymmetry, from 0 to 1, and near 1 the sign of C_Q means little. Q is 2.85783 for ²H, −25.58 for ¹⁷O, 772 for ¹¹⁵In, 107 for ⁷¹Ga and 122 for ⁶⁷Zn, in mb (Pyykkö, Mol. Phys. 116, 1328, 2018), the last good to 8%. The cores are frozen, so their polarisation is left out. The atoms described are any H, any hydroxyl's O, the nearest metal to any H on metal and, where electrons are trapped, the nearby metal or pair of metals whose spheres gain most s electrons in r²SCAN. Beside an H, those must also match the metals that hold the electrons in our DFT code. If that leaves no O or no metal, the most changed one is added, which is that within 4 Å whose 1s level the defect moves most, up or down. In, Ga and Zn count as bonded to O within 2.65, 2.35 and 2.5 Å, and to H within 2.45, 2.2 and 2.25, and H to O within 1.3.", "film's_making": "The film is modelled by 6 cubic, periodic and stoichiometric cells of 168 atoms, with no surface and no hydrogen of their own. A learned potential cooled each from a melt, at 10 K/ps from 1,900 to 700 K, at no pressure. 2 more of this film's cells were dropped for beginning to crystallise. r²SCAN relaxed the cells to zero pressure, though a cube keeps a shear stress of about 1 GPa, and aged them: it put a vacancy (neutral, and +2) or a proton at each O, or a hydride beside each metal atom, relaxed, undid that and relaxed again, and kept any form that was over 0.04 eV lower with no O–O or metal–metal bond. A wider search can still find lower ones. A sputtered or ALD film isn't made so, and its structure may differ.", "known_errors": "Against PySCF's r²SCAN with all electrons in 11 small molecules, the gradients at In, Ga and Zn were on average 10 to 12% too small with the usual potentials, and 2 to 4% with semicore ones, which free the next s and p shells. With either they were about 4% too small at O, and 3% too large at H. In four cells of amorphous InGaZnO₄, semicore potentials raised In's by 10%, Ga's by 9% and Zn's by 4%. No value here is corrected for that. In five defects' cells with the usual potentials, a cutoff of 600 eV or four k-points moved an element's in r²SCAN by under 1% on average. No larger cell was tried, and no second code has repeated a film.", "lab_check": "Against seven measured couplings of Zn, Ga and O in crystalline oxides and hydroxides, r²SCAN's median miss was 20%, which misses our bar of 15%, LAK's 20% and HSE06's 18%. r²SCAN's were 20 to 26% too small at three Ga, 43% at the one Zn, and up to 17% too large at three O. With semicore potentials, which we tried afterwards, its median miss was 18%. We found none at In or H, or in a film.", "series": "Quadrupole couplings: oxygen vacancies in amorphous In–Ga–Zn oxide (In:Ga:Zn = 5:1:3)", "cell": {"name": "cell 3, site 105", "atoms_with_no_defect": "In40 Ga8 Zn24 O96", "side_Å": 12.96, "film's_density_g/cm³": 6.31}, "charge": "0", "metals_about_the_vacant_site_in_the_perfect_film": "GaZn2", "atoms_within_4_Å_of_the_defect_or_described_below,_by_their_numbers_in_this_cell,_xyz_in_Å": "the vacant site: 0.00 0.00 0.00; Ga 41: 0.16 1.07 1.20; Zn 66: 0.35 0.78 -1.44; Zn 54: -1.50 -0.85 -0.06; O 146: 1.85 -0.01 1.64; Zn 70: 2.62 -1.33 0.28; O 125: -2.62 0.17 -1.37; O 161: -1.39 2.47 0.88; O 115: -1.32 -2.64 -0.83; O 87: 2.01 1.96 -1.25; O 103: -0.67 0.76 2.91; O 74: -0.65 2.48 -1.71; O 79: 0.05 -0.17 -3.11; O 151: 1.80 -2.30 -1.15; Zn 50: -2.37 2.07 -0.78; O 129: 1.29 2.64 1.42; Zn 49: -1.60 -0.99 2.83; O 148: -2.83 -1.33 1.35; O 134: -0.55 -2.64 2.18; In 9: 0.38 -3.58 -0.24; In 23: 3.10 1.66 0.91; O 109: 3.76 0.13 -0.35; In 19: 1.55 -1.65 -3.27; Ga 40: 1.07 3.56 -1.47", "about_this_form": ["In r²SCAN this form's highest filled level lies 0.3 to 0.7 eV under the conduction edge. "], "nuclei": [{"nucleus": "¹⁷O of atom 129", "is": "the most changed O within 4 Å", "neighbours_(and_how_many_O_each_metal_has)": "Ga at 1.95 Å (4 O), In at 2.10 Å (6 O), In at 2.12 Å (6 O)", "from_the_defect_Å": 3.27, "in_the_perfect_film": "Ga at 1.90 Å (5 O), In at 2.09 Å (6 O), In at 2.14 Å (6 O)", "moved_from_there_Å": 0.14, "in_the_perfect_film_in_r²SCAN": {"C_Q_MHz": -3.9, "η": 0.86}, "C_Q_MHz": {"r²SCAN": -4.35, "LAK": -4.12, "HSE06": -4.52}, "η": {"r²SCAN": 0.87, "LAK": 0.83, "HSE06": 0.91}}, {"nucleus": "⁷¹Ga of atom 41", "is": "a metal with a share of the trapped electrons", "neighbours": "O at 1.93, 1.95, 2.05 and 2.12 Å; nearest metal Zn at 2.66 Å", "from_the_defect_Å": 1.61, "in_the_perfect_film": "O at 1.84, 1.90, 1.90, 2.03 and 2.06 Å; nearest metal In at 3.00 Å", "moved_from_there_Å": 0.24, "s_electrons_gained_in_r²SCAN": 0.08, "in_the_perfect_film_in_r²SCAN": {"C_Q_MHz": -14.3, "η": 0.72}, "C_Q_MHz": {"r²SCAN": -12.3, "LAK": -14.0, "HSE06": -13.3}, "η": {"r²SCAN": 0.29, "LAK": 0.27, "HSE06": 0.28}}], "other_atoms_within_4_Å": {"columns": "the atom (and its neighbours), its distance from the defect in Å, C_Q in MHz in the perfect film in r²SCAN, the same here in r²SCAN, LAK and HSE06, and η here in r²SCAN", "rows": ["Zn 66 (3 O, was 4 O) 1.67 16.2 -13.6 -13.6 -14.0 0.51", "Zn 54 (3 O, was 4 O) 1.73 12.3 10.3 9.8 10.0 0.91", "O 146 (In2GaZn) 2.47 -2.43 -2.74 -2.52 -2.86 0.18", "Zn 70 (4 O) 2.95 23.2 24.0 24.5 24.3 0.32", "O 125 (In2Zn2) 2.96 -1.63 1.74 1.59 1.86 0.66", "O 161 (In2GaZn) 2.96 1.69 1.79 1.71 1.91 0.68", "O 115 (In2Zn) 3.07 5.34 5.72 5.35 5.94 0.51", "O 87 (In2GaZn) 3.07 3.12 3.16 2.95 3.24 0.42", "O 103 (In2GaZn) 3.08 2.07 1.88 1.78 1.90 0.64", "O 74 (InGaZn2) 3.09 2.19 2.71 2.52 2.82 0.52", "O 79 (In2Zn2) 3.12 -3.01 3.84 3.50 4.07 0.56", "O 151 (In2Zn2) 3.14 -2.79 -2.59 -2.48 -2.75 0.75", "Zn 50 (4 O) 3.24 24.7 25.7 26.2 26.1 0.49", "Zn 49 (4 O) 3.39 11.2 13.4 13.9 13.8 0.26", "O 148 (InZn3) 3.41 -4.23 -4.68 -4.37 -4.92 0.78", "O 134 (InZn2) 3.46 -2.12 -1.92 -1.86 -2.06 0.47", "In 9 (4 O) 3.60 -285 -289 -287 -307 0.65", "In 23 (6 O) 3.63 269 247 244 259 0.77", "O 109 (In2Zn2) 3.78 0.64 0.89 0.67 1.09 0.28", "In 19 (5 O) 3.98 -198 -204 -202 -221 0.52", "Ga 40 (5 O) 4.00 -24.8 -22.6 -22.9 -23.4 0.42"]}, "run_times": ["r²SCAN ground state, with core levels and field gradients, in VASP, 2 runs (167 to 168 atoms): 543 to 704 s each on 16 vCPUs (AMD EPYC, Intel Xeon).", "LAK ground state, with core levels and field gradients, in VASP (167 atoms): 1,059 s on 16 vCPUs (AMD EPYC).", "HSE06 ground state, with core levels and field gradients, in VASP (167 atoms): 3,777 s on 16 vCPUs (AMD EPYC)."]}